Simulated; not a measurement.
{"formula": "Mg4In2Ga5", "space_group": "P2/m", "property": "electric field gradients and quadrupole couplings", "method": {"name": "r²SCAN", "program": "dft", "known_error": "In our tests on 74 crystals, 83 quadrupole couplings of various elements lay typically 10% from the measured ones, and within 25% four times in five, though small ones can be far off."}, "notes": ["The gradients are for atoms at rest. Vzz is the tensor's principal value of largest size. A coupling is the size of eQVzz/h, for the isotope's tabulated quadrupole moment Q (Stone, IAEA, INDC(NDS)-0833, 2021). A site's number counts its element's sites in the structure's order.", "Spin–orbit coupling is left out, which can move the gradients at and beside In. In our tests it moved some heavy elements' by next to nothing, and Bi's in Bi₂Se₃ by over half."], "caution": "Some of these results are doubtful; see the notes after them.", "values": {"sites": {"Mg1": {"Vzz_1e21_V_per_m2": 0.67, "asymmetry": 0.0, "isotope": "25Mg", "quadrupole_coupling_size_MHz": 3.23, "highest_NQR_line_MHz": 0.97}, "Mg2": {"Vzz_1e21_V_per_m2": 0.37, "asymmetry": 0.17, "isotope": "25Mg", "quadrupole_coupling_size_MHz": 1.8, "highest_NQR_line_MHz": 0.535}, "In": {"Vzz_1e21_V_per_m2": 7.88, "asymmetry": 0.22, "isotope": "115In", "quadrupole_coupling_size_MHz": 147, "highest_NQR_line_MHz": 24.4}, "Ga1": {"Vzz_1e21_V_per_m2": -4.48, "asymmetry": 0.2, "Vzz_axis": "at 42° to its shortest bond (to Ga)", "isotope": "69Ga", "quadrupole_coupling_size_MHz": 18.5, "highest_NQR_line_MHz": 9.32}, "Ga2": {"Vzz_1e21_V_per_m2": -3.15, "asymmetry": 0.08, "Vzz_axis": "at 45° to its shortest bond (to Ga)", "isotope": "69Ga", "quadrupole_coupling_size_MHz": 13.0, "highest_NQR_line_MHz": 6.52}, "Ga3": {"Vzz_1e21_V_per_m2": -2.14, "asymmetry": 0.71, "Vzz_axis": "at 25° to its shortest bond (to Ga)", "isotope": "69Ga", "quadrupole_coupling_size_MHz": 8.86, "highest_NQR_line_MHz": 4.79}}}, "structure": {"cell": {"a": 8.571, "b": 3.126, "c": 9.104, "beta": 115.9}, "sites": [["Mg", "2m", 0.2016, 0, 0.5395], ["Mg", "2m", 0.283, 0, 0.0107], ["In", "2n", 0.3369, 0.5, 0.3249], ["Ga", "1b", 0, 0.5, 0], ["Ga", "2n", 0.0523, 0.5, 0.7258], ["Ga", "2n", 0.41, 0.5, 0.8197]], "relaxed_in": "r²SCAN", "starting_structure": "a calculated one from the Alexandria database"}, "ground_state": {"method": "r²SCAN", "program": "dft", "energy_above_hull_meV_per_atom": 66, "magnetic_order": "none"}, "notes_on_the_results": {"notes": ["By Löwdin's projections, Ga1's p orbital along the axis of Vzz holds 0.93 electrons, and the two across it 0.73 each on average; Ga2's p orbital along the axis of Vzz holds 0.97 electrons, and the two across it 0.77 each on average; Ga3's p orbital along the axis of Vzz holds 0.92 electrons, and the two across it 0.85 each on average. These counts move charge from anions to cations, so they compare only between sites with like neighbours, and to about 0.03 electron. In our tests an imbalance of under 0.2 electron followed the gradient poorly.", "At Mg1, Mg2 and In, a coarser mesh of k-points may change the gradient by up to a quarter, or by 0.04 × 10²¹ V/m² where it is small."]}, "run_times": {"this_property": ["r²SCAN single point with electric field gradients, 2 runs (11 atoms): 14 s (432 k-points) and 18 s (840 k-points) on 16 vCPUs (AMD EPYC).", "r²SCAN single point (11 atoms, 384 k-points): 17 s on 16 vCPUs (AMD EPYC).", "Together these used 13 vCPU-minutes."]}}